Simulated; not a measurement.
{"formula": "CeTcPH", "space_group": "P4/nmm", "property": "relaxed structure and formation energy", "method": {"name": "r²SCAN", "program": "dft", "known_error": "On compounds other than oxides and halides in our tests, it missed measured formation enthalpies by 0.06 eV per atom and volumes by 1.6% on average. Its competing phases and elements may have used any of our builds. Put on one zero, their energies agreed within 0.13 meV per atom in nine of ten, but about one magnetic run in fifty ended in another state."}, "notes": ["A learned potential took the relaxation's first steps, and DFT finished it. No distortion of lower symmetry was looked for, except any that an order of spins or orbitals brings, so the crystal may be unstable against one.", "The hull is built from a list of measured and predicted phases of these elements, in the same method. Most of those were relaxed by a learned potential and then loosely by DFT, which in a few left the potential's cell as it was.", "In our tests the cohesive energies of 22 transition metals missed by 0.4 eV per atom on average, and a compound carries its elements' errors in proportion.", "The density takes Tc's mass number as 98.", "The states at the Fermi level are averaged over about 0.1 eV.", "The formation energy leaves out zero-point energy, which matters with so much hydrogen.", "The formation energy is relative to fcc Ce, hcp Tc, black P (measured enthalpies usually start from red P or else from white P, which lies higher) and H₂ molecules.", "Our list of phases has no other structure of this formula, so none was compared.", "r²SCAN leaves the 4f electron of trivalent Ce at the Fermi level, which can make an insulator a metal. A partly filled 4f shell has several states in r²SCAN, and a calculation can end in one that is up to 0.1 eV per atom above the lowest.", "Technetium has no stable isotope, so this crystal is radioactive.", "r²SCAN can give a metal moments that are too large, or that the real one lacks, and can choose the wrong order.", "The moment on Ce is the spin alone, without the orbital moment, which opposes the spin and is usually larger."], "caution": "Some of these results are doubtful; see the notes after them.", "values": {"formation_energy_eV_per_atom": -0.943, "energy_above_hull_meV_per_atom": 19, "cohesive_energy_eV_per_atom": 4.93, "band_gap_eV": 0.0, "states_at_fermi_level_per_eV_per_atom": 0.69, "unenhanced_sommerfeld_coefficient_mJ_per_K2_per_mol_of_atoms": 1.63, "density_g_per_cm3": 7.11, "volume_Å3_per_atom": 15.76, "magnetic_order": "ferromagnetic", "kind_of_order_is_decided_in_this_method": false, "net_moment_μB_per_formula_unit": 0.96, "dimensions_of_bonding": 3, "is_polar": false, "nearest_neighbours_Å": {"Tc–P": 2.36, "Ce–H": 2.43}, "neighbours": {"Ce": "4 H at 2.43 Å, 4 P at 3.17 Å, 4 Tc at 3.19 Å and 4 Ce at 3.89 Å [1 more P at 3.62 Å]", "Tc": "4 P at 2.36 Å, 4 Tc at 2.90 Å and 4 Ce at 3.19 Å [TcP₄ tetrahedron, angles 104 to 120°]", "P": "4 Tc at 2.36 Å and 4 Ce at 3.17 Å", "H": "4 Ce at 2.43 Å"}, "lowest_mixture_of_other_formulas": [{"formula": "Ce2PH3", "space_group": "P-3m1", "share_of_atoms": 0.5, "formation_energy_eV_per_atom": -1.036, "structure_is_from": "Alexandria"}, {"formula": "CeTc4P2", "space_group": "Cmmm", "share_of_atoms": 0.292, "formation_energy_eV_per_atom": -0.795, "structure_is_from": "Alexandria"}, {"formula": "CeTc2P2", "space_group": "I4/mmm", "share_of_atoms": 0.208, "formation_energy_eV_per_atom": -1.02, "structure_is_by_analogy": true}], "energy_above_that_mixture_meV_per_atom": 19}, "structure": {"origin_choice": 2, "cell": {"a": 4.105, "c": 7.483}, "sites": [["Ce", "2c", 0.25, 0.25, 0.327], ["Tc", "2a", 0.75, 0.25, 0], ["P", "2c", 0.25, 0.25, 0.8432], ["H", "2b", 0.75, 0.25, 0.5]], "relaxed_in": "r²SCAN", "before_relaxation": {"source": "a calculated one from the Alexandria database", "space_group": "P4/nmm", "origin_choice": 2, "cell": {"a": 4.101, "c": 7.318}, "sites": [["Ce", "2c", 0.25, 0.25, 0.3284], ["Tc", "2a", 0.75, 0.25, 0], ["P", "2c", 0.25, 0.25, 0.8325], ["H", "2b", 0.75, 0.25, 0.5]]}}, "notes_on_the_results": {"notes": ["Through its 4 P and 4 H, Ce shares faces with 4 Ce, edges with 4 Ce and 4 Tc, and corners with 4 Ce and 8 Tc. Through its 4 P, Tc shares edges with 4 Ce and 4 Tc, and corners with 8 Ce and 4 Tc (Tc–P–Tc 120°).", "The magnetic order is undecided, since the lowest states are too close to rank with confidence."]}, "run_times": {"relaxation_and_ground_state": ["The learned potential PET-MAD, first guess at the structure, which DFT may not use (8 atoms): 12 s on 4 vCPUs (AMD EPYC).", "r²SCAN single point, 8 runs: from 5 s (8 atoms, 72 k-points, spin-polarised) to 24 s (8 atoms, 784 k-points, spin-polarised) on 4 vCPUs, summing to 1.8 min.", "r²SCAN single point, 4 runs (spin-polarised): from 13 s (16 atoms, 144 k-points, light settings) to 35 s (32 atoms, 90 k-points, light settings) on 16 vCPUs (Intel Xeon), summing to 77 s.", "r²SCAN relaxation, 2 runs (spin-polarised): 14 s (8 atoms, 294 k-points, 7 steps) and 29 s (16 atoms, 392 k-points, 6 steps) on 16 vCPUs (Intel Xeon).", "r²SCAN single point, 2 runs (spin-polarised, light settings): 45 s (16 atoms, 144 k-points) and 49 s (8 atoms, 294 k-points) on 4 vCPUs (Intel Xeon).", "r²SCAN single point, 2 runs (16 atoms, spin-polarised, light settings): 25 s (144 k-points) and 29 s (147 k-points) on 16 vCPUs (Intel Xeon).", "r²SCAN single point with band energies (8 atoms, 784 k-points, bands at 160 k-points, spin-polarised): 21 s on 16 vCPUs (Intel Xeon).", "Together these used 66 vCPU-minutes."]}}